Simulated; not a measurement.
{"formula": "Cs2ZrF6", "space_group": "P-3m1", "property": "point defect", "of": {"defect": "Sr on Cs's site"}, "method": {"name": "HSE06 supercell at one k-point, with the atoms held where r²SCAN left them after a search in PBEsol, and corrected for its size", "program": "VASP 6.6.1, with our DFT code for the band gap and the permittivities, and pydefect 0.10.1 for the correction"}, "notes": ["Charges from +1 to −1 were calculated, in a supercell of 54 atoms whose images lie 10.0 Å apart. There, at one mean-value k-point, away from Γ, VASP relaxed 13 defect structures with PBEsol, and then, with r²SCAN, the best at each charge that the defect held. A relaxation stops, often at its first step in the second functional, once it is predicted to gain under 4 meV more in the first or 8 meV in the second, and that gain is counted. One that runs out of steps may have up to 50 meV left. The size correction (after Kumagai and Oba) uses a static permittivity of 7.5 to 7.6 by axis.", "Only the nearest neighbours are listed, so longer bonds may be left out.", "The remaining notes are on the crystal's structure and ground state.", "The gap of a halide in r²SCAN is typically 25 to 35% too narrow, by our tests."], "caution": "Some of these results are doubtful; see the notes after them.", "structure": {"cell": {"a": 6.4, "c": 4.977}, "sites": [["Cs", "2d", "1/3", "2/3", 0.3023], ["Zr", "1a", 0, 0, 0], ["F", "6i", 0.1521, 0.8479, 0.7771]], "relaxed_in": "r²SCAN", "starting_structure": "a measured one from the Crystallography Open Database"}, "values": {"host_band_gap_eV": 9.22, "stable_charges": [1, 0, -1], "further_charges_may_be_stable": true, "transition_levels": [{"charges": "+1/0", "above_valence_band_eV": 8.27, "below_conduction_band_eV": 0.95}, {"charges": "0/-1", "above_valence_band_eV": 8.79, "below_conduction_band_eV": 0.43}]}, "ground_state": {"method": "r²SCAN", "program": "our DFT code", "energy_above_hull_meV_per_atom": 0, "magnetic_order": "none"}, "notes_on_the_results": {"notes": ["VASP then ran HSE06 on three of the defect's structures and on the perfect cell, with the atoms held. Those are the states that were stable in r²SCAN or might become so, and the hybrid hasn't tested any other charge. The valence-band top is the perfect cell's highest level, moved by r²SCAN's step from its k-point to the true top, and the gap of 9.2 eV is HSE06's by our DFT code.", "As the Fermi level rises through the gap, the defect's charge goes from +1 to 0, then −1. (+1/0) lies 8.27 eV above the valence-band top and 0.95 eV below the conduction-band bottom. (0/−1) lies 8.79 eV above the valence-band top and 0.43 eV below the conduction-band bottom.", "Counting from the valence-band top, the study from r²SCAN's energies, in the same gap, has (+1/0) at 7.12 eV. That study's energy at a charge of 0 isn't plain r²SCAN's, whose self-interaction tends to spread a carrier. The trapped electron's energy is taken from its orbital, as calculated in the same structure without that carrier.", "At a charge of +1, it has 7 F at 2.50 to 2.66 Å, where Cs had 12 F at 3.10 to 3.30 Å (of which 5 F are now 3.50 to 3.99 Å away), and lies 0.6 Å off the site, and 2 F atoms have moved 0.7 to 0.8 Å towards the defect's site. At a charge of 0, with one unpaired electron and 93% of the atoms' spin on one Zr, it has 8 F at 2.49 to 2.90 Å, where Cs had 12 F at 3.10 to 3.30 Å (of which 4 F are now 3.49 to 3.89 Å away), and lies 0.5 Å off the site, and one F atom has moved 1.0 Å towards the defect's site. At a charge of −1, it has 7 F at 2.38 to 2.85 Å, where Cs had 12 F at 3.10 to 3.30 Å (of which 5 F are now 3.43 to 4.06 Å away), and lies 0.6 Å off the site, and 2 F atoms have moved 1.2 to 1.3 Å towards the defect's site.", "With self-interaction taken out, the study in r²SCAN traps an electron 2.10 eV from the conduction-band bottom, at a charge of 0. Methods can differ by half an eV or more on such a carrier, even on one structure.", "No starting structure put a second electron into the first one's distortion, so a state with two may lie lower than any here, which would deepen its level or add one.", "In the study in r²SCAN, the last electron at a charge of −1 is bound hardly more deeply, if at all, than one that traps itself in the perfect crystal, which gains 1.42 eV with its self-interaction avoided. So it may belong or pass to the host, and that charge may not be stable. HSE06 often makes so wide a gap too narrow, by a few tenths of an eV or, in the widest, by over 2 eV, so levels may lie further from one edge or both than is given, and one just inside the true gap may be missed.", "The remaining notes are on the crystal's structure and ground state.", "Learned potentials relaxed some other structures of this formula and put them higher, and DFT didn't calculate them, so one may still be lower."], "on_the_method": {"known_error": "Twenty donors' levels were 0.13 eV from measured ones on average, but the eight deeper than 0.1 eV were 0.3 off and the worst 1.2."}}, "run_times": {"this_property": ["Our DFT code, r²SCAN single point (9 atoms, 60 k-points): 10 s on 4 vCPUs (Intel Xeon).", "Our DFT code, HSE06 single point with band energies (9 atoms, 36 k-points, bands at 2 k-points): 24 s on 16 vCPUs (Intel Xeon).", "Our DFT code, r²SCAN single point with band energies (9 atoms, 150 k-points, bands at 4 k-points): 12 s on 4 vCPUs (Intel Xeon).", "Our DFT code, r²SCAN DFPT Γ-point phonons, permittivity and Born charges with their ground state (9 atoms, 60 k-points, further k-points of its own for the field's response): 15 s on 16 vCPUs (AMD EPYC).", "pydefect, finite-size charge corrections, 25 runs: 2 to 3 s each on 4 vCPUs, summing to 54 s.", "Its runs, timed or not, include those on the perfect crystal, and the semilocal search for the defect's structures."]}}